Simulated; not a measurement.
{"property": "core-level binding energies and their shifts (XPS)", "surface": "bare Cu(111)", "species": "SiMe3Cl (chlorotrimethylsilane), adsorbed whole. Its Cl is bonded to 1 Cu of the surface.", "structure_from": "r²SCAN+rVV10 in our DFT code relaxed it, after a search with a learned potential. It's the lowest structure found in which the adsorbate stays whole, and its reactions, which may lead lower, weren't searched for. In that functional it lies at -0.57 eV from the clean slab and the free adsorbate.", "series": ["Core levels after adsorption of trimethylsilyl compounds, Me3SiX, on bare Cu(111), changing the group X", "Core levels after adsorption of the methylchlorosilanes on bare Cu(111), changing the number of Cl", "Core levels after adsorption of SiMe3Cl on the close-packed faces of bare metals, changing the metal", "Core levels after adsorption of SiMe3Cl on bare Cu, changing the face", "Core levels after adsorption of SiMe3Cl on the metals, nitrides and oxides that meet in selective deposition, changing the surface"], "slab": "The slab was cut from the bulk crystal, with 4 atomic layers. The lowest 2 are held at the bulk's places. Here its cell has 64 Cu, Si, 3 C, 9 H and Cl in all, on 0.88 nm², which makes 1.14 of the added species per nm².", "definition": "A binding energy is the energy that takes one electron out of that atom's core shell, with the other electrons relaxed and the nuclei held, as in the main line of an X-ray photoelectron spectrum (XPS). It counts from the Fermi level. For a shift from a gas, the clean face's work function is added. A shift is this line less the other, so that a positive one is a higher binding energy. Its initial-state part is the change in the depth of the shell's Kohn–Sham level without a hole, and its final-state part is the rest, which is negative where the hole is better screened. Satellites, multiplets and vibrations are left out.", "method": "Plane-wave PAW DFT in VASP 6.6.1, in r²SCAN, RPBE and PBEsol, all on that one structure, with a cutoff of 450 eV, real-space projectors, Gaussian smearing of 0.15 eV, a shifted 4×4 mesh, and the Coulomb kernel cut off across the vacuum. The PAW files are Cu, Si_GW, C, H and Cl_GW. Each energy is the difference of two self-consistent total energies, with and without the hole (ΔSCF). The hole is spherical and has no spin, and the rest of the core is frozen. The runs have no spin. The electron goes to the Fermi level. Our own classical correction, for a charge and its mirror image with the calculated dipole, takes out the repulsion of the hole's periodic images. Charges are Bader's, from critic2, and count the hole's own. They're only a rough guide to a shift, since a hole makes its atom's basin swell, and the border between two atoms of one element moves easily. So a species' gain of Bader electrons overstates what the hole draws from the slab, most of all where its atom is bonded to the surface. A bond here is a distance within about 0.4 Å of the sum of two covalent radii.", "scale": "The calculation gives only differences, so each functional is made to match one measured line of each element, which no shift depends on: Si 2p3/2 at 107.1 eV in SiH4 gas (our estimate from the 107.3 eV that Ozaki et al., 2016 give for Si 2p, which we take for the doublet's centre); Cl 2p3/2 at 207.39 eV in HCl gas (as given by Beach, 1985); C 1s at 290.84 eV in CH4 gas (as given by Wang and Chong, 2025); Cu 2p3/2 at 932.7 eV from the Fermi level in copper (as given by the X-Ray Data Booklet).", "known_errors": "Our lab check was on faces of metals, clean and with atoms or small molecules. r²SCAN missed 19 measured shifts of the substrate's own top atoms by 0.07 eV on average, or 20% of their mean size (RPBE by 0.06 eV and PBEsol by 0.06 eV), and by 0.1 at most, and had the right sign in 15 of the 15 of 0.2 eV or more. It missed 34 binding energies by 0.20 eV on average, or 0.05% (RPBE by 0.26 eV and PBEsol by 0.27 eV), and by 0.7 at most. In a change of those from one species or surface to another it missed by 0.29 eV, or 23% of the changes' mean size. That met our own marks. It had no case like this one, with such a species on this sort of substrate, so these values' errors may be larger. On the molecules by which we chose the PAW files, r²SCAN's shifts differed on average from those of all-electron PySCF, whose whole core relaxes, by 0.18 eV for Si (7%; 6 molecules; 0.11 eV in the final-state part alone), 0.09 eV for Cl (3%; 7 molecules; 0.03 eV in the final-state part alone), 0.05 eV for C (1%; 10 molecules; 0.03 eV in the final-state part alone) and 0.09 eV for Cu (16%; 3 molecules; 0.10 eV in the final-state part alone). In tests on Al, Cu or Ru, a line moved by 0.02 eV on average and 0.07 at most with the holes twice as far apart, at the same coverage (6 holes, in PBEsol); by 0.01 eV on average and 0.02 at most with a finer k-mesh (6 holes, in PBEsol); by 0.04 eV on average and 0.14 at most with a cutoff of 600 eV and exact projectors (6 holes, in r²SCAN). At the top of a tall species the holes' distance moved one by 0.11 eV. No thicker slab of a metal was tested. No shift of a surface species from a free molecule was checked against measurements, and such a one also has the error of the face's vacuum level. The lines are for this coverage, and include the field of the species in the other cells. In three PBEsol tests outside metals, a quarter of the coverage moved a line by 0.14 to 0.37 eV, or 14 to 27% of the species' change to the vacuum level. A line also depends on its structure: bonds 0.02 Å shorter moved one molecule's Hf 4f by 0.22 eV.", "substrate": {"about": "Its own lines are of a hole in a supercell of 64 atoms of the bulk crystal, at the slab's calculated lattice. The scales' crystals have lattices of their own, so even a pure metal's line can differ a little from the one that sets its scale.", "binding_energy_eV": {"Cu 2p3/2": {"r²SCAN": 932.8, "RPBE": 932.81, "PBEsol": 932.81}}, "clean_face's_work_function_eV": {"r²SCAN": 4.85, "RPBE": 4.61, "PBEsol": 4.92}, "work_function_with_the_species_in_r²SCAN_eV": 3.74}, "lines": [{"line": "Si 2p3/2", "atom": "Si1", "which_is": "Si in SiMe3Cl, bonded to 3 C and Cl", "atoms_like_it_with_itself": 1, "bond_lengths_ang": {"C": [1.85, 1.85, 1.86], "Cl": [2.12]}, "height_over_the_clean_face's_outermost_heavy_atom_ang": 3.9, "doubt": "With a hole in every cell the work function is under 2 eV, so the species probably draws too many electrons. In one such test, putting the holes twice as far apart cut those by 30%, and the line by 0.11 eV.", "binding_energy_eV": {"r²SCAN": 101.48, "RPBE": 101.42, "PBEsol": 101.31}, "shifts": [{"from": "free SiMe3Cl's Si bonded to 3 C and Cl", "eV": {"r²SCAN": -0.58, "RPBE": -0.78, "PBEsol": -0.66}, "initial-state_part_in_r²SCAN_eV": 1.09, "final-state_part_in_r²SCAN_eV": -1.67}], "in_r²SCAN": {"bader_charge_without_and_with_the_hole_e": [2.8, 1.81], "species'_gain_of_bader_electrons_with_the_hole": 0.45, "correction_for_the_hole's_images_already_included_eV": -0.17}}, {"line": "Cl 2p3/2", "atom": "Cl2", "which_is": "Cl in SiMe3Cl, bonded to Si, and to Cu of the surface", "atoms_like_it_with_itself": 1, "bond_lengths_ang": {"Si": [2.12], "surface Cu": [2.64]}, "height_over_the_clean_face's_outermost_heavy_atom_ang": 2.7, "doubt": "With a hole in every cell the work function is under 2 eV, so the species probably draws too many electrons. In one such test, putting the holes twice as far apart cut those by 30%, and the line by 0.11 eV.", "binding_energy_eV": {"r²SCAN": 199.69, "RPBE": 199.69, "PBEsol": 199.58}, "shifts": [{"from": "free SiMe3Cl's Cl bonded to Si", "eV": {"r²SCAN": -0.78, "RPBE": -0.95, "PBEsol": -0.82}, "initial-state_part_in_r²SCAN_eV": 1.47, "final-state_part_in_r²SCAN_eV": -2.25}], "in_r²SCAN": {"bader_charge_without_and_with_the_hole_e": [-0.77, -0.09], "species'_gain_of_bader_electrons_with_the_hole": 0.29, "correction_for_the_hole's_images_already_included_eV": -0.12}}, {"line": "C 1s", "atom": "C3", "which_is": "C in SiMe3Cl, bonded to 3 H and Si", "atoms_like_it_with_itself": 3, "bond_lengths_ang": {"H": [1.09, 1.09, 1.1], "Si": [1.85]}, "height_over_the_clean_face's_outermost_heavy_atom_ang": 3.5, "doubt": "With a hole in every cell the work function is under 2 eV, so the species probably draws too many electrons. In one such test, putting the holes twice as far apart cut those by 30%, and the line by 0.11 eV.", "binding_energy_eV": {"r²SCAN": 284.39, "RPBE": 284.45, "PBEsol": 284.32}, "shifts": [{"from": "free SiMe3Cl's C bonded to 3 H and Si", "eV": {"r²SCAN": -0.9, "RPBE": -1.05, "PBEsol": -0.95}, "initial-state_part_in_r²SCAN_eV": 0.9, "final-state_part_in_r²SCAN_eV": -1.8}], "in_r²SCAN": {"bader_charge_without_and_with_the_hole_e": [-0.78, -1.46], "species'_gain_of_bader_electrons_with_the_hole": 0.31, "range_of_the_like_atoms'_initial-state_shifts_from_this_one_eV": [0.0, 0.16], "correction_for_the_hole's_images_already_included_eV": -0.18}}, {"line": "Cu 2p3/2", "atom": "Cu4", "which_is": "surface Cu bonded to 9 Cu, and to Cl of the species", "atoms_like_it_with_itself": 1, "bond_lengths_ang": {"Cu": "2.53 to 2.54", "species Cl": [2.64]}, "height_over_the_clean_face's_outermost_heavy_atom_ang": 0.1, "binding_energy_eV": {"r²SCAN": 932.55, "RPBE": 932.55, "PBEsol": 932.54}, "shifts": [{"from": "the substrate's own line", "eV": {"r²SCAN": -0.25, "RPBE": -0.27, "PBEsol": -0.27}, "initial-state_part_in_r²SCAN_eV": -0.35, "final-state_part_in_r²SCAN_eV": 0.1}], "in_r²SCAN": {"bader_charge_without_and_with_the_hole_e": [0.08, 0.57], "correction_for_the_hole's_images_already_included_eV": 0.0}}], "agreement_of_the_functionals": {"shifts_whose_sign_they_agree_on": 4, "shifts_whose_sign_they_disagree_on": 0, "their_mean_span": "0.13 eV, or 21% of the shifts' mean size"}, "clean_face's_top_atoms'_binding_energies_in_r²SCAN_eV": ["Cu bonded to 9 Cu, 0.0 Å deep: 932.48", "Cu bonded to 12 Cu, 2.0 Å deep: 932.77"], "structure": {"about": "In Å, with z along the outward normal. The atoms with lines are numbered, and the rest of the species and the slab's nearest atoms follow.", "cell_ang": [[10.07, 0.0, 0.0], [-5.035, 8.721, 0.0], [0.0, 0.0, 23.0]], "atoms": ["Si1 0.00 0.00 0.00", "Cl2 0.03 -1.74 -1.21", "C3 -1.56 0.92 -0.40", "Cu4 0.01 -1.44 -3.83", "H -1.55 1.29 -1.43", "H -2.44 0.29 -0.28", "H -1.66 1.79 0.26", "C 1.53 0.97 -0.40", "H 1.51 1.32 -1.43", "H 1.60 1.85 0.25", "H 2.43 0.37 -0.27", "C 0.01 -0.65 1.74", "H 0.90 -1.25 1.93", "H 0.00 0.18 2.45", "H -0.87 -1.27 1.94", "Cu -1.23 -0.73 -5.92", "Cu -1.25 0.75 -3.92", "Cu 1.28 0.75 -3.92", "Cu 2.55 -1.45 -3.92", "Cu -2.52 -1.45 -3.91", "Cu 0.02 -2.90 -5.92", "Cu 1.27 -0.73 -5.92", "Cu 1.28 -3.64 -3.92", "Cu -1.26 -3.64 -3.92", "Cu -2.50 -5.80 -3.91", "Cu 2.53 -5.80 -3.91", "Cu 0.01 2.92 -3.91", "Cu -3.77 0.74 -3.91", "Cu -6.28 0.74 -3.91", "Cu 0.02 1.46 -5.94", "Cu -2.50 -2.90 -5.94"]}, "run_times": ["the ground state of a slab in VASP, in PBEsol and then RPBE and then r²SCAN (78 atoms): 1,674 s on 16 vCPUs (AMD EPYC).", "a core hole of a slab in VASP, in PBEsol and then RPBE and then r²SCAN, 4 runs (78 atoms): 1,945 to 2,706 s each on 16 vCPUs (AMD EPYC, Intel Xeon)."]}